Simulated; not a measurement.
{"formula": "ZnMnInS4", "space_group": "Imma", "property": "magnetocrystalline anisotropy and orbital moments", "method": {"name": "r²SCAN with spin–orbit coupling, in the projected form, by second variation, summed by tetrahedra, without the spins' canting", "program": "dft", "known_error": "On 20 ferromagnetic metals in our tests, given their measured structures and orders, it had the measured easy direction for 16 and the anisotropy constant within a factor of two for 10, but another order can reverse its sign. r²SCAN has no unique form for spins that can tilt. On 60 random magnets with small cells, in the DFT code but with smearing, older PAW data and coarser k-meshes, the spin–orbit part in its multicollinear form, which we trust less, differed from the projected form's by a median of 21%, and had the other sign for 6."}, "notes": ["The anisotropy field is 2K/M, the magnetic hardness is √(K/μ₀M²), and the bound on the energy product is for a coercivity as large as that field.", "The anisotropy is for 0 K, and includes the dipolar energy.", "An element's sites are numbered as they come in the structure.", "The remaining notes are on the crystal's structure and ground state.", "Without a U, r²SCAN can turn an insulating sulfide or selenide with moments into a metal, as r²SCAN did GaV₄S₈ in our tests, though most such metals had no gap in HSE06 either.", "r²SCAN can give a metal moments that are too large, or that the real one lacks, and can choose the wrong order."], "structure": {"cell": {"a": 7.364, "b": 7.462, "c": 10.196}, "sites": [["Zn", "4e", 0, 0.25, 0.626], ["Mn", "4c", 0.25, 0.25, 0.25], ["In", "4a", 0, 0, 0], ["S", "8h", 0, 0.0193, 0.2535], ["S", "8i", 0.2449, 0.25, 0.0135]], "relaxed_in": "r²SCAN", "starting_structure": "a calculated one from the Alexandria database"}, "values": {"anisotropy_constant_MJ_per_m3": 0.07, "anisotropy_energy_meV_per_magnetic_atom": 0.061, "easy_axis": "a", "hard_axis": "c", "direction_is_clear_of_the_k_point_error": true, "anisotropy_field_T": 0.53, "magnetic_hardness_parameter": 0.89, "bound_on_the_energy_product_kJ_per_m3": 22, "spin_magnetisation_T": 0.33}, "ground_state": {"method": "r²SCAN", "program": "dft", "energy_above_hull_meV_per_atom": 51, "magnetic_order": "ferromagnetic"}, "notes_on_the_results": {"notes": ["Spin–orbit coupling is added to the collinear state by second variation. In r²SCAN the spin moments within atomic spheres are Mn 3.82, S1 −0.04, S2 −0.04 μB.", "The easiest direction is a. Spins along b cost 0.061 meV per magnetic atom more, and along c, the hardest, 0.202. The barrier between the first two is K = 0.070 MJ/m³, to within about 0.003 from the k-points and how they are summed.", "In meV per magnetic atom, the energy along b less that along a is made of +0.015 from spin–orbit coupling in second variation with smearing, +0.001 from removing the smearing and +0.046 from the dipolar fields between the atoms (without a sample's shape). Half the change in each element's spin–orbit energy is Zn +0.002, Mn +0.006, In −0.002, S +0.008. That splits what two elements cause together equally between them, and would add up to the first part if second order were exact.", "Orbital moments projected on orthogonalised (Löwdin) atomic orbitals are all under 0.002 μB.", "The dipolar part is summed over the spin density of the run without spin–orbit coupling. It leaves out each atom's field on itself, taking an atom to be all the points that lie nearest to it.", "In its projected form, r²SCAN sees the spin density only along the direction that is being tested, so a tilt of the spins away from that direction has no exchange field. Symmetry lets the spins cant when they lie along some of these directions. The projected form leaves out the energy of that canting, which can exceed the whole anisotropy, and reverse its sign.", "The finest k-mesh has 1,000 points. The directions' energies are summed on it by tetrahedra, which have no smearing but converge more slowly with the k-mesh. The density, the spin and orbital moments and the elements' shares have a Gaussian smearing of 0.1 eV. The PAW data and the cutoff, of 528 eV, are the defaults of the DFT code."]}, "run_times": {"this_property": ["r²SCAN single point (14 atoms, 5×5×5 k-mesh, spin-polarised): 24 s on 4 vCPUs (Intel Xeon).", "NumPy and SciPy, dipolar sum over the spin density: 10 s on 4 vCPUs (Intel Xeon).", "r²SCAN single point with force-theorem magnetic anisotropy, continued from the converged state (14 atoms, 5×5×5 k-mesh, 10×10×10 k-mesh for the non-self-consistent bands, spin-polarised): 3.5 min on 4 vCPUs (Intel Xeon).", "Together these used 16 vCPU-minutes."]}}